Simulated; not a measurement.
{"formula": "TaC", "space_group": "Fm-3m", "property": "the elastic constants, and the bulk, shear and Young's moduli, in HSE06", "method": {"name": "small strains in HSE06, starting from the crystal as relaxed in HSE06", "program": "dft", "run_in": "HSE06", "as_run": ["The DFT code strained the relaxed crystal in HSE06. Its stresses are corrected for a coarse k-mesh by runs of r²SCAN. r²SCAN has next to no gap there, so that correction is rough."], "in_general": "The crystal is relaxed in HSE06, with D3 dispersion if its ground state is in HSE06+D3 or has layers, chains or molecules, and strained slightly along each independent direction, in its magnetic order. Each cell's atoms are relaxed on a coarse k-mesh, and r²SCAN's change of stress on a fine one corrects for that, except in magnetic, correlated or nearly gapless insulators. The moduli are Hill's means at 0 K. The DFT code relaxes the crystal and each strained cell's atoms, and gives the stresses. Our own scripts combine them and fit the constants."}, "caution": "Some of these results are doubtful; see the notes after them.", "values": {"bulk_modulus_in_HSE06_in_GPa": 354, "shear_modulus_in_HSE06_in_GPa": 248, "Young's_modulus_in_HSE06_in_GPa": 602}, "structure": {"cell": {"a": 4.449}, "sites": [["Ta", "4a", 0, 0, 0], ["C", "4b", 0.5, 0.5, 0.5]], "relaxed_in": "HSE06", "starting_structure": "a measured one from the Crystallography Open Database"}, "notes_on_the_results": {"notes": ["The DFT code strained the relaxed crystal in HSE06. Its stresses are corrected for a coarse k-mesh by runs of r²SCAN. r²SCAN has next to no gap there, so that correction is rough.", "Elastic constants in GPa (atoms relaxed under strains of about 2%): C₁₁ = 801, C₁₂ = 130, C₄₄ = 201.", "A polycrystal, by Hill's mean: bulk modulus 354 GPa, shear modulus 248 GPa, Young's modulus 602 GPa, Poisson's ratio 0.22.", "With 2,744 k-points on the coarse mesh in place of 2,000, the bulk and shear moduli are 353 and 243 GPa, and single strains' stiffnesses move by up to 4%.", "Held at the hybrid's lattice and not its own, and with its atoms relaxed, r²SCAN gives a bulk modulus of 354 GPa and a shear modulus of 238 GPa."], "on_the_method": {"caveats": ["With 2,744 k-points on the coarse mesh in place of 2,000, the bulk and shear moduli are 353 and 243 GPa, and single strains' stiffnesses move by up to 4%."]}}, "run_times": {"this_calculation": ["r²SCAN relaxation in a fixed cell for the elastic constants (2 atoms, 26×26×26 k-mesh, 1 step): 7 s on 4 vCPUs (AMD EPYC).", "r²SCAN relaxation in a fixed cell for the elastic constants, 2 runs (2 atoms, 26×26×26 k-mesh, 1 step): 5 to 12 s each on 16 vCPUs (AMD EPYC).", "HSE06 relaxation in a fixed cell for the elastic constants, 2 runs (2 atoms, 2,000 k-points, 1 step): 36 to 41 s each on 16 vCPUs (AMD EPYC).", "r²SCAN single point for the elastic constants, 6 runs (2 atoms): from 2 s (2,000 k-points) to 11 s (26×26×26 k-mesh) on 4 vCPUs, summing to 33 s.", "HSE06 single point for the elastic constants, 2 runs (2 atoms, 14×14×14 k-mesh): 47 to 74 s each on 16 vCPUs (AMD EPYC).", "Together these used 60 vCPU-minutes."]}}